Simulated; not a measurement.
{"formula": "TlLuTe2", "space_group": "R-3m", "property": "point defect", "of": {"defect": "Te on Tl's site"}, "method": {"name": "HSE06 supercell at one k-point, with the atoms held where r²SCAN+rVV10 left them after a search in PBEsol, and corrected for its size", "program": "VASP 6.6.1, with our DFT code for the band gap and the permittivities, and pydefect 0.10.1 for the correction"}, "notes": ["Charges from +3 to −1 were calculated, in a supercell of 48 atoms whose images lie 12.1 Å apart. There, at one mean-value k-point, away from Γ, VASP relaxed 17 defect structures with PBEsol, and then, with r²SCAN+rVV10, the best at each charge that the defect held. A relaxation stops, often at its first step in the second functional, once it is predicted to gain under 4 meV more in the first or 8 meV in the second, and that gain is counted. One that runs out of steps may have up to 50 meV left. The size correction (after Kumagai and Oba) uses a static permittivity of 19 to 23 by axis.", "Only the nearest neighbours are listed, so longer bonds may be left out.", "A shallow level's depth isn't the hybrid's own, since the model takes its mass and permittivity from the study in r²SCAN.", "The remaining notes are on the crystal's structure and ground state.", "Without spin–orbit coupling, a narrow gap in r²SCAN+rVV10 of a compound of Sb, Te, Hg or Tl can be too wide as well as too narrow.", "With spin–orbit coupling a gap in r²SCAN+rVV10 is usually too narrow, so it needn't be nearer the real one than the gap without."], "caution": "Some of these results are doubtful; see the notes after them.", "values": {"host_band_gap_eV": 0.96, "stable_charges": [0, -1], "transition_levels": [{"charges": "0/-1", "above_valence_band_eV": 0.0, "below_conduction_band_eV": 0.96, "kind": "shallow acceptor"}]}, "structure": {"cell": {"a": 4.336, "c": 24.289}, "sites": [["Tl", "3a", 0, 0, 0], ["Lu", "3b", 0, 0, 0.5], ["Te", "6c", 0, 0, 0.2369]], "relaxed_in": "r²SCAN+rVV10", "starting_structure": "a calculated one from the Materials Project"}, "ground_state": {"method": "r²SCAN+rVV10", "program": "our DFT code", "energy_above_hull_meV_per_atom": 0, "magnetic_order": "none"}, "notes_on_the_results": {"notes": ["VASP then ran HSE06 on two of the defect's structures and on the perfect cell, with the atoms held. Those are the states that were stable in r²SCAN or might become so, and the hybrid hasn't tested any other charge. The valence-band top is the perfect cell's highest level, moved by r²SCAN's step from its k-point to the true top, and the gap of 1.0 eV is HSE06's by our DFT code. These values leave out spin–orbit coupling, which narrows the ground state's gap by 0.14 eV.", "As the Fermi level rises through the gap, the defect's charge goes from 0 to −1. (0/−1) is shallow: no deeper state of its hole was found, and a hydrogen-like model with a calculated band mass of 0.21 free-electron masses binds it by under 0.01 eV. No positive state was found to be stable in the gap.", "Counting from the valence-band top, the study from r²SCAN+rVV10's energies, in the same gap, has (0/−1) shallow, under 0.01 eV from the valence-band top by a hydrogen-like model.", "At a charge of −1, it has 2 Te at 2.93 to 2.98 Å and 3 Tl at 3.08 to 3.45 Å, where Tl had 6 Te at 3.43 Å (of which 4 Te are now 3.87 to 4.62 Å away), and lies 1.6 Å off the site.", "In HSE06 some of the charge is in a band at a charge of 0, so that state is left out.", "These further numbers aren't settled. A state at a charge of 0 isn't counted, since some of the charge is in a band. If it is counted, then by HSE06's own states, at 0 and −1, (0/−1) lies 0.57 eV inside the valence band. The energy of so spread a hole depends on the cell. At its one k-point, the perfect crystal's highest filled level lies 0.78 eV below the valence-band top, and the hole gains up to 0.08 eV by exchange with itself."], "on_the_method": {"known_error": "This sort of defect wasn't checked systematically, but donors' levels deeper than 0.1 eV were 0.3 eV from measured ones on average, and anion vacancies' 0.5 eV."}}, "run_times": {"this_property": ["Our DFT code, r²SCAN single point, 2 runs (4 atoms): 6 s (81 k-points) and 7 s (338 k-points) on 4 vCPUs.", "Our DFT code, r²SCAN single point with band energies, 2 runs (4 atoms, 196 k-points): 7 s (bands at 14 k-points) and 10 s (bands at 99 k-points) on 4 vCPUs.", "Our DFT code, HSE06 single point with band energies (4 atoms, 108 k-points, bands at 3 k-points): 43 s on 16 vCPUs (Intel Xeon).", "Our DFT code, r²SCAN single point with band energies (4 atoms, 196 k-points, bands at 4 k-points): 11 s on 4 vCPUs (Intel Xeon).", "Our DFT code, r²SCAN DFPT Γ-point phonons, permittivity and Born charges with their ground state (4 atoms, 108 k-points, 256-point k-mesh for the density and further k-points of its own for the field's response): 3.2 min on 4 vCPUs (Intel Xeon).", "pydefect, finite-size charge corrections, 19 runs: 2 to 3 s each on 4 vCPUs (AMD EPYC), summing to 41 s.", "Its runs, timed or not, include those on the perfect crystal, and the semilocal search for the defect's structures."]}}